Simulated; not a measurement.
{"formula": "LaBiF6", "space_group": "Amm2", "property": "lattice thermal conductivity", "of": {"temperature_K": 300}, "method": {"name": "harmonic phonons by finite displacements in r²SCAN", "program": "Our DFT code for the forces and phonopy 4.13 for the interpolation, with our own scripts for the force constants and sums", "known_error": "In our tests of r²SCAN, 11 of 136 crystals with a measured structure had an imaginary mode, and in 7 crystals whose lowest mode was at 20i to 73i cm⁻¹, VASP's lay within 9 cm⁻¹ of it."}, "notes": ["The vibrations are calculated without spin–orbit coupling, which can shift them with such heavy atoms.", "The remaining notes are on the crystal's structure and ground state.", "Without spin–orbit coupling, the gap in r²SCAN of a compound of Pb, Bi or Po can be far wider than the real one, as it is in PbTe and Bi₂Te₃.", "With spin–orbit coupling a gap in r²SCAN is usually too narrow, so it needn't be nearer the real one than the gap without."], "structure": {"cell": {"a": 7.31, "b": 3.891, "c": 7.818}, "sites": [["La", "2a", 0, 0, 0], ["Bi", "2b", 0.5, 0, 0.4684], ["F", "2a", 0, 0, 0.6919], ["F", "2b", 0.5, 0, 0.752], ["F", "4c", 0.1796, 0, 0.3885], ["F", "4c", 0.3282, 0, 0.0594]], "relaxed_in": "r²SCAN", "starting_structure": "a calculated one, made by putting other elements into a structure from the Materials Project or the Crystallography Open Database and relaxing it with the learned potential PET-OMat"}, "values": {"conductivity_W_per_m_K": null}, "ground_state": {"method": "r²SCAN", "program": "our DFT code", "energy_above_hull_meV_per_atom": 22, "magnetic_order": "none"}, "notes_on_the_results": {"notes": ["No conductivity was calculated, since the Boltzmann equation needs every phonon to be real.", "There are imaginary modes at 6 of the 12 wavevectors that were calculated. The lowest calculated mode is 27i cm⁻¹ at Γ. It has 53% of its kinetic energy on Bi, 29% on F and 17% on La, and moves the atoms mostly along b. F moves furthest. So the crystal would distort at 0 K, unless zero-point motion prevents it. Heat can make such a structure stable, which harmonic phonons can't show."]}, "run_times": {"this_property": ["Our DFT code, r²SCAN single point, 67 runs: from 12 s (8 atoms, 128 k-points) to 36 s (16 atoms, 64 k-points) on 4 vCPUs (AMD EPYC), summing to 24 min.", "Our DFT code, r²SCAN single point, 78 runs (32 atoms, 32 k-points): 14 to 25 s each on 16 vCPUs (AMD EPYC), summing to 22 min.", "Our DFT code, r²SCAN DFPT permittivity and Born charges with their ground state (8 atoms, 108 k-points, further k-points of its own for the field's response): 8 s on 16 vCPUs (AMD EPYC).", "phonopy, phonon spectrum and thermal properties from given force constants (8 atoms): 3 s on 4 vCPUs (AMD EPYC).", "phonopy, phonon density of states from given force constants (8 atoms): 2 s on 4 vCPUs (AMD EPYC).", "Together these used 7.6 vCPU-hours."]}}